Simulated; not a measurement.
{"material": "amorphous SiO₂/largely crystalline HfO₂ with an oxide layer of 75% V and 25% Y", "family": "dipole layers between amorphous silica and largely crystalline hafnia", "design": {"dopant": "V", "codopant": "Y", "share": 25}, "added_cations_1e14_per_cm2": {"V": 5.44, "Y": 1.81}, "method": "Learned potentials made this structure. NEP89 quenched the two films, and PET-MAD relaxed them, and then, with every mass set to 25 u, melted the middle of the stack at 5000 K, held it at 3200 K for 4.5 ps, cooled it to 1400 K in 9 ps and then to 100 K, and relaxed it. r²SCAN at 500 eV (PAW, Γ point, dipole correction) then relaxed it for up to 12 steps, towards 0.12 eV/Å. Atoms tagged 0 stayed where the potentials put them, and those tagged 2 moved as one body. The undoped stacks' and crystalline oxides' values were calculated beforehand in the DFT code, with the same PAW files. A threshold shift is the vacuum step of a blank, which is the same stack with a layer of HfO₂, less this stack's.", "check_against_measurements": "This method missed its check: for six elements, differences between mean shifts were 0.32 V off, where 0.25 was allowed and predicting no change gives 0.44. That supports a large change's direction, and not its size. The other quantities are unchecked. No measured shift was compared for V. Measured with Y alone, in other stacks: −0.14 V for 0.1 nm of its oxide, and −0.22 V for 0.7 nm (Zheng et al., IEEE Transactions on Electron Devices, 2022).", "limits": "There is no silicon channel, gate metal or fixed charge, and the layer was put at the interface by hand. The potentials have no explicit long-range electrostatics. PET-MAD's energies favour large dipoles more than r²SCAN's do, so it probably exaggerates differences between layers. The slab's free faces can set its gap. The melt's height is fixed by an assumed volume for each oxide, which the added thickness mostly repeats.", "note": "This is one small glass. Its step scatters from glass to glass by 0.6 to 1.2 V, depending on the layer, so only the mean of many is a prediction. A state's shares are as the DFT code divides it among the atoms, and another division would give other shares.", "zero_of_the_shifts": "The blank only adds HfO₂ to HfO₂, which should shift nothing, yet its vacuum step lies 0.26 ± 0.05 V from that of the stack with no layer, for an unknown cause. So the zero of these shifts is unsure by about that much, and those from the blank were mostly more negative than the measured ones.", "threshold_shift_of_all_cells_V": {"mean": -0.318, "standard_error": 0.074, "cells": 126, "mean_from_the_stack_with_no_layer": -0.05}, "r2SCAN": {"vacuum_step_hafnia_less_silica_eV": -1.006, "slab_gap_eV": 2.123, "highest_filled_state_shares": {"O": 0.96, "Si": 0.0, "Hf": 0.04, "V": 0.0, "Y": 0.0}, "lowest_empty_state_shares": {"O": 0.26, "Si": 0.0, "Hf": 0.02, "V": 0.71, "Y": 0.01}, "threshold_shift_V": -0.587, "largest_force_left_eV_per_angstrom": 0.139, "dopants": {"V": {"effective_coordination_number": 3.88, "oxygen_bond_angstrom": 1.73, "share_of_its_oxygens_on_Si": 0.08, "share_of_its_oxygens_on_Hf": 0.58}, "Y": {"effective_coordination_number": 5.65, "oxygen_bond_angstrom": 2.309, "share_of_its_oxygens_on_Si": 0.0, "share_of_its_oxygens_on_Hf": 0.64}}, "Si_O_Si_bridges": 47, "oxygens_on_one_Si": 2, "O_O_bonds": 0}, "structure_from_the_learned_potentials": {"cell_angstrom": [10.5, 10.5, 30.0], "elements": "O O O Si O O Si O O Si Si Si O O Si Si O Si O Si O Si Si Si O O Si O Si O O O Si Si O O Si O O Si O O Si O O O O O O O O O O Si O Si Si O O Si O O O O O O O O Si O O O O O O O Hf Hf Hf Hf Hf Hf O Hf O Hf O O O O Hf O Hf O O O Hf O O Hf O O O O O O Hf Hf O O O O Hf Hf O O O O O O O O O O Hf O O O O O Hf Hf Hf Hf O Hf O Hf O O O O O Hf O O V V O V V O O Y O Y O O O O O V O O O O O V O O", "tags": "10010000100000111011110111110010001010000100001011110011000110000111010121122221211111121222112222112211111121212121211121222121221122221212122111111111111111111111111111", "positions_angstrom": [[1.47, 10.313, 12.739], [1.394, 6.51, 7.507], [8.62, 4.161, 5.25], [0.425, 6.614, 11.103], [8.257, 10.079, 8.789], [5.277, 7.773, 5.722], [3.845, 8.242, 6.289], [9.301, 0.424, 6.688], [5.102, 8.36, 10.227], [4.896, 7.31, 9.0], [1.675, 0.043, 8.875], [8.517, 4.153, 8.378], [9.757, 8.275, 7.421], [2.667, 0.768, 7.838], [8.432, 10.023, 10.424], [7.032, 2.284, 11.119], [4.513, 7.26, 18.962], [6.628, 7.547, 6.575], [4.231, 5.986, 9.695], [2.758, 0.235, 11.882], [4.05, 2.263, 9.996], [7.435, 7.589, 12.264], [4.367, 3.67, 6.292], [4.701, 8.329, 11.814], [10.0, 10.109, 10.894], [9.582, 2.776, 17.188], [8.342, 5.004, 11.263], [0.538, 7.936, 12.057], [2.022, 5.938, 6.125], [6.277, 7.185, 8.142], [7.977, 8.596, 11.094], [3.202, 4.806, 6.158], [3.911, 0.792, 6.828], [8.727, 9.536, 7.339], [6.549, 2.591, 9.587], [3.847, 7.892, 7.893], [0.174, 9.515, 12.246], [3.892, 2.138, 5.87], [4.679, 3.568, 7.882], [0.535, 7.675, 8.228], [0.061, 2.708, 6.418], [8.018, 3.461, 11.667], [7.195, 4.681, 5.92], [7.486, 8.92, 6.508], [1.434, 8.998, 8.472], [0.747, 5.16, 5.408], [8.457, 7.366, 13.518], [3.81, 9.864, 6.047], [10.492, 7.112, 9.633], [7.666, 0.791, 11.103], [6.026, 8.215, 12.735], [3.84, 4.294, 11.717], [7.202, 4.192, 7.458], [10.064, 4.243, 6.069], [4.562, 4.456, 18.892], [3.434, 5.742, 11.115], [5.148, 2.332, 8.81], [7.341, 6.294, 5.859], [0.371, 0.977, 8.674], [4.183, 2.721, 11.55], [2.319, 0.092, 10.339], [2.702, 7.331, 5.535], [9.688, 4.899, 7.521], [8.979, 2.593, 8.494], [5.714, 4.137, 5.442], [1.822, 5.812, 10.978], [5.695, 2.374, 12.042], [8.287, 5.017, 9.669], [9.943, 1.676, 7.543], [3.83, 6.986, 12.084], [5.21, 1.019, 7.824], [3.959, 9.7, 12.194], [9.972, 0.806, 24.75], [9.353, 5.883, 17.489], [1.312, 9.624, 19.234], [1.223, 3.199, 22.734], [2.975, 4.616, 23.216], [1.223, 1.954, 24.322], [8.228, 7.198, 24.325], [5.336, 3.373, 17.274], [6.475, 4.617, 23.215], [8.053, 2.875, 20.578], [1.141, 7.05, 18.933], [2.904, 5.72, 19.318], [2.947, 9.686, 21.113], [9.906, 0.32, 19.419], [8.545, 4.126, 19.096], [8.234, 8.448, 22.743], [4.454, 1.955, 18.672], [1.224, 5.727, 22.935], [9.975, 9.862, 23.228], [1.226, 8.448, 22.742], [1.117, 3.024, 20.639], [9.337, 4.363, 15.202], [9.978, 8.494, 24.705], [2.974, 8.496, 24.698], [8.224, 1.951, 24.32], [2.972, 3.249, 24.69], [2.931, 7.138, 20.827], [0.818, 1.536, 16.855], [9.973, 3.247, 24.696], [4.723, 0.478, 22.932], [1.02, 1.702, 18.976], [1.171, 4.521, 19.236], [6.598, 9.072, 20.973], [9.772, 5.64, 11.687], [4.533, 8.481, 20.646], [9.959, 5.59, 19.511], [4.726, 5.731, 22.927], [1.998, 3.31, 16.936], [6.472, 3.248, 24.686], [6.231, 1.776, 20.471], [2.972, 9.864, 23.224], [2.876, 0.592, 19.25], [2.979, 6.054, 24.744], [6.453, 4.214, 21.119], [8.226, 0.474, 22.936], [10.005, 4.4, 21.162], [1.674, 4.727, 14.616], [2.91, 1.949, 20.747], [2.974, 0.808, 24.746], [6.308, 9.231, 17.685], [1.222, 0.476, 22.937], [4.721, 3.204, 22.732], [6.474, 9.865, 23.224], [9.976, 9.63, 21.121], [6.476, 6.054, 24.743], [8.309, 8.82, 15.804], [8.23, 3.199, 22.734], [8.226, 5.727, 22.932], [6.215, 0.646, 18.652], [4.708, 3.176, 20.562], [4.722, 1.954, 24.316], [4.727, 7.2, 24.322], [9.975, 6.052, 24.748], [9.976, 4.614, 23.22], [7.096, 4.29, 16.838], [1.226, 7.199, 24.326], [5.865, 6.924, 16.688], [6.477, 8.496, 24.696], [3.006, 4.473, 21.035], [4.725, 8.453, 22.74], [6.472, 0.808, 24.744], [1.164, 8.241, 20.674], [4.545, 9.92, 19.222], [6.307, 1.695, 17.022], [8.249, 8.225, 20.637], [0.253, 3.62, 14.315], [7.664, 6.881, 19.841], [9.36, 8.43, 14.604], [4.951, 8.092, 17.435], [8.688, 9.0, 19.12], [3.158, 1.741, 12.326], [7.845, 7.587, 17.521], [0.054, 3.422, 12.77], [1.41, 8.734, 17.166], [3.577, 8.506, 16.594], [2.754, 5.843, 17.133], [10.27, 10.414, 17.323], [0.568, 2.044, 14.921], [8.138, 1.175, 19.125], [2.662, 4.542, 16.056], [0.272, 7.927, 15.365], [9.902, 1.871, 20.837], [2.416, 0.366, 17.2], [7.202, 6.066, 11.737], [4.265, 3.954, 15.724], [8.801, 4.226, 16.904], [9.644, 9.754, 13.501], [9.887, 7.149, 20.863]]}, "structure_after_r2SCAN": {"cell_angstrom": [10.5, 10.5, 30.0], "elements": "O O O Si O O Si O O Si Si Si O O Si Si O Si O Si O Si Si Si O O Si O Si O O O Si Si O O Si O O Si O O Si O O O O O O O O O O Si O Si Si O O Si O O O O O O O O Si O O O O O O O Hf Hf Hf Hf Hf Hf O Hf O Hf O O O O Hf O Hf O O O Hf O O Hf O O O O O O Hf Hf O O O O Hf Hf O O O O O O O O O O Hf O O O O O Hf Hf Hf Hf O Hf O Hf O O O O O Hf O O V V O V V O O Y O Y O O O O O V O O O O O V O O", "tags": "10010000100000111011110111110010001010000100001011110011000110000111010121122221211111121222112222112211111121212121211121222121221122221212122111111111111111111111111111", "positions_angstrom": [[1.454, 10.26, 12.762], [1.394, 6.51, 7.507], [8.62, 4.161, 5.25], [0.416, 6.58, 11.1], [8.257, 10.079, 8.789], [5.277, 7.773, 5.722], [3.845, 8.242, 6.289], [9.301, 0.424, 6.688], [5.083, 8.36, 10.227], [4.896, 7.31, 9.0], [1.675, 0.043, 8.875], [8.517, 4.153, 8.378], [9.757, 8.275, 7.421], [2.667, 0.768, 7.838], [8.411, 9.989, 10.433], [7.008, 2.249, 11.115], [4.368, 6.829, 19.356], [6.628, 7.547, 6.575], [4.241, 5.979, 9.687], [2.722, 0.214, 11.891], [4.04, 2.25, 9.984], [7.39, 7.555, 12.243], [4.367, 3.67, 6.292], [4.67, 8.318, 11.809], [9.952, 10.061, 10.986], [9.359, 2.549, 17.599], [8.344, 4.962, 11.26], [0.505, 7.875, 12.094], [2.022, 5.938, 6.125], [6.277, 7.185, 8.142], [7.938, 8.551, 11.074], [3.202, 4.806, 6.158], [3.911, 0.792, 6.828], [8.727, 9.536, 7.339], [6.546, 2.575, 9.582], [3.847, 7.892, 7.893], [0.14, 9.448, 12.329], [3.892, 2.138, 5.87], [4.679, 3.568, 7.882], [0.535, 7.675, 8.228], [0.061, 2.708, 6.418], [7.998, 3.424, 11.637], [7.195, 4.681, 5.92], [7.486, 8.92, 6.508], [1.434, 8.998, 8.472], [0.747, 5.16, 5.408], [8.382, 7.367, 13.531], [3.81, 9.864, 6.047], [10.494, 7.113, 9.638], [7.623, 0.748, 11.105], [5.992, 8.184, 12.728], [3.828, 4.277, 11.697], [7.202, 4.192, 7.458], [10.064, 4.243, 6.069], [4.176, 4.05, 19.228], [3.427, 5.726, 11.093], [5.148, 2.332, 8.81], [7.341, 6.294, 5.859], [0.371, 0.977, 8.674], [4.159, 2.699, 11.54], [2.289, 0.078, 10.348], [2.702, 7.331, 5.535], [9.688, 4.899, 7.521], [8.979, 2.593, 8.494], [5.714, 4.137, 5.442], [1.819, 5.792, 10.949], [5.668, 2.346, 12.032], [8.274, 5.016, 9.666], [9.943, 1.676, 7.543], [3.798, 6.974, 12.068], [5.21, 1.019, 7.824], [3.936, 9.689, 12.192], [9.63, 0.404, 25.114], [8.883, 5.607, 17.909], [0.977, 9.27, 19.58], [0.881, 2.797, 23.098], [2.634, 4.214, 23.579], [0.881, 1.551, 24.686], [7.887, 6.796, 24.689], [4.866, 2.953, 17.592], [6.133, 4.215, 23.578], [7.712, 2.505, 20.944], [0.773, 6.709, 19.292], [2.561, 5.331, 19.677], [2.624, 9.3, 21.461], [9.564, -0.044, 19.774], [8.218, 3.768, 19.461], [7.892, 8.045, 23.106], [4.098, 1.559, 19.093], [0.883, 5.324, 23.298], [9.634, 9.46, 23.592], [0.884, 8.046, 23.105], [0.766, 2.669, 20.995], [8.865, 4.108, 15.666], [9.637, 8.092, 25.068], [2.632, 8.094, 25.062], [7.882, 1.549, 24.684], [2.63, 2.847, 25.054], [2.613, 6.772, 21.132], [0.507, 1.227, 17.236], [9.631, 2.845, 25.059], [4.382, 0.076, 23.295], [0.701, 1.345, 19.339], [0.814, 4.181, 19.6], [6.289, 8.71, 21.322], [9.796, 5.555, 11.668], [4.237, 8.088, 20.998], [9.589, 5.286, 19.895], [4.384, 5.328, 23.29], [1.955, 2.847, 17.323], [6.13, 2.845, 25.05], [5.901, 1.403, 20.838], [2.63, 9.462, 23.588], [2.553, 0.21, 19.649], [2.637, 5.651, 25.107], [6.105, 3.835, 21.472], [7.884, 0.072, 23.299], [9.645, 4.028, 21.514], [1.234, 4.445, 15.129], [2.551, 1.568, 21.136], [2.632, 0.406, 25.11], [6.147, 8.927, 18.079], [0.88, 0.074, 23.301], [4.38, 2.802, 23.095], [6.132, 9.463, 23.587], [9.644, 9.269, 21.478], [6.134, 5.652, 25.106], [7.698, 8.949, 15.601], [7.888, 2.797, 23.097], [7.885, 5.325, 23.295], [5.869, 0.286, 19.009], [4.366, 2.795, 20.929], [4.381, 1.552, 24.68], [4.385, 6.798, 24.685], [9.633, 5.65, 25.111], [9.634, 4.212, 23.583], [6.673, 3.801, 17.33], [0.884, 6.797, 24.69], [5.849, 6.693, 17.029], [6.135, 8.094, 25.059], [2.66, 4.094, 21.393], [4.383, 8.05, 23.103], [6.13, 0.405, 25.108], [0.839, 7.884, 21.03], [4.222, 9.492, 19.541], [5.825, 1.266, 17.338], [7.944, 7.838, 21.008], [-0.228, 3.399, 14.81], [7.387, 6.481, 20.308], [9.001, 8.47, 14.744], [4.822, 7.707, 17.864], [8.464, 8.579, 19.445], [3.123, 1.725, 12.312], [7.872, 7.664, 17.485], [-0.448, 3.351, 13.254], [1.163, 8.414, 17.539], [3.401, 8.071, 17.061], [2.379, 5.499, 17.529], [9.927, 10.087, 17.646], [0.146, 1.792, 15.322], [7.801, 0.813, 19.453], [2.362, 4.209, 16.437], [-0.531, 7.759, 15.975], [9.559, 1.496, 21.188], [2.079, -0.022, 17.552], [7.206, 6.025, 11.738], [3.99, 3.82, 16.003], [8.372, 3.914, 17.419], [9.691, 9.661, 13.654], [9.589, 6.784, 21.292]]}, "run_times": ["melt and quench of 2 cells with the learned potential PET-MAD, 64 runs (170 atoms): 2,615 to 6,395 s each on 4 vCPUs (AMD EPYC, Intel Xeon).", "r²SCAN relaxation, 128 runs (170 atoms): 99 to 728 s each on 16 vCPUs (AMD EPYC, Intel Xeon).", "HSE06 single point, 4 runs (170 atoms): 606 to 1,028 s each on 16 vCPUs (AMD EPYC, Intel Xeon)."]}